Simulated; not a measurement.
{"formula": "Cs2TlRuCl6", "space_group": "Fm-3m", "property": "relaxed structure and formation energy", "method": {"name": "r²SCAN+rVV10", "program": "our DFT code"}, "notes": ["A learned potential took the relaxation's first steps, and DFT finished it. No distortion of lower symmetry was looked for, except any that an order of spins or orbitals brings, so the crystal may be unstable against one.", "The values with spin–orbit coupling rest on a further run, with no atom moved and the spins started along c. All the others leave it out. In our tests on six compounds, our DFT code and VASP differed by 0.01 eV per atom on average in the coupling's effect on the formation energy.", "The hull is built from a list of measured and predicted phases of these elements, in the same method. Most of those were relaxed by a learned potential and then loosely by DFT, which in a few left the potential's cell as it was.", "In our tests the cohesive energies of 22 transition metals missed by 0.4 eV per atom on average, and a compound carries its elements' errors in proportion.", "Without spin–orbit coupling, which lowers free atoms of Tl, Pb, Bi and Po, the cohesive energy is too high.", "The formation energy is relative to bcc Cs, hcp Tl, hcp Ru and Cl₂ molecules.", "Our list of phases has no other structure of this formula, so none was compared.", "Without a U, the gap in r²SCAN+rVV10 of a compound with moments on an open d shell can be several times too narrow.", "The magnetic orders were compared without spin–orbit coupling, which is strong on Ru, and can change which is lowest.", "r²SCAN+rVV10 can choose the wrong magnetic order, or give one to a crystal that really has none."], "caution": "Some of these results are doubtful; see the notes after them.", "values": {"formation_energy_eV_per_atom": -1.558, "energy_above_hull_meV_per_atom": 18, "cohesive_energy_eV_per_atom": 3.41, "band_gap_eV": 0.57, "gap_is_direct": false, "least_direct_gap_eV": 0.71, "density_g_per_cm3": 4.32, "volume_Å3_per_atom": 30.12, "magnetic_order": "ferromagnetic", "kind_of_order_is_decided_in_this_method": false, "net_moment_μB_per_formula_unit": 1.0, "formation_energy_with_spin_orbit_eV_per_atom": -1.542, "band_gap_with_spin_orbit_eV": 0.56, "dimensions_of_bonding": 3, "is_polar": false, "nearest_neighbours_Å": {"Ru–Cl": 2.37, "Tl–Cl": 2.95, "Cs–Cl": 3.77}, "neighbours": {"Cs": "12 Cl at 3.77 Å [CsCl₁₂ cuboctahedron]", "Tl": "6 Cl at 2.95 Å [TlCl₆ octahedron]", "Ru": "6 Cl at 2.37 Å [RuCl₆ octahedron]", "Cl": "1 Ru at 2.37 Å, 1 Tl at 2.95 Å (Ru–Cl–Tl 180°) and 4 Cs at 3.77 Å"}, "lowest_mixture_of_other_formulas": [{"formula": "Cs3Ru2Cl9", "space_group": "P6_3/mmc", "share_of_atoms": 0.7, "formation_energy_eV_per_atom": -1.57, "structure_is_from": "the Materials Project"}, {"formula": "TlCl", "space_group": "Pm-3m", "share_of_atoms": 0.2, "formation_energy_eV_per_atom": -1.214, "structure_is_from": "the Materials Project"}, {"formula": "CsCl", "space_group": "Pm-3m", "share_of_atoms": 0.1, "formation_energy_eV_per_atom": -2.341, "structure_is_from": "the Materials Project"}], "energy_above_that_mixture_meV_per_atom": 18}, "structure": {"cell": {"a": 10.641}, "sites": [["Cs", "8c", 0.25, 0.25, 0.25], ["Tl", "4a", 0, 0, 0], ["Ru", "4b", 0.5, 0.5, 0.5], ["Cl", "24e", 0.2773, 0, 0]], "relaxed_in": "r²SCAN+rVV10", "before_relaxation": {"source": "a calculated one from the Open Quantum Materials Database", "space_group": "R-3", "cell": {"a": 7.656, "c": 18.589}, "sites": [["Cs", "6c", 0, 0, 0.2506], ["Tl", "3a", 0, 0, 0], ["Ru", "3b", 0, 0, 0.5], ["Cl", "18f", 0.0402, 0.4995, 0.2406]]}}, "notes_on_the_results": {"notes": ["Another state ties with parallel spins, which are shown by convention.", "The crystal's relaxation began in space group R-3 with 10 atoms in the primitive cell, and ended within 0.03 Å of the higher symmetry of space group Fm-3m.", "Through its 6 Cl, Tl shares corners with 6 Ru. Through its 6 Cl, Ru shares corners with 6 Tl. That count leaves out Cs.", "The magnetic order is undecided, since the lowest states are too close to rank with confidence. The spins lie 7.5 Å or more apart and hardly couple, so they would be paramagnetic at all but the lowest temperatures.", "The band gap is indirect, from X to L. Both edges of the gap belong to the minority spin. The least direct gap within one spin lies at X."], "on_the_method": {"known_error": "On compounds with a large volume per atom in our tests, it missed measured formation enthalpies by 0.06 eV per atom and volumes by 1.7% on average. Its competing phases and elements may have used any of our builds. Put on one zero, their energies agreed within 0.13 meV per atom in nine of ten, but about one magnetic run in fifty ended in another state."}}, "run_times": {"relaxation_and_ground_state": ["The learned potential PET-MAD, first guess at the structure, which DFT may not use (10 atoms): 13 s on 4 vCPUs (Intel Xeon).", "Our DFT code, r²SCAN+rVV10 single point, 2 runs (10 atoms, spin-polarised): 13 s (50 k-points, light settings) and 55 s (3×3×3 k-mesh) on 4 vCPUs.", "Our DFT code, r²SCAN+rVV10 relaxation (10 atoms, 5×5×5 k-mesh, spin-polarised, 9 steps): 86 s on 16 vCPUs (Intel Xeon).", "Our DFT code, r²SCAN+rVV10 single point, 2 runs (10 atoms, 4×4×4 k-mesh, light settings): 5 s and 8 s (spin-polarised) on 4 vCPUs (AMD EPYC).", "Our DFT code, r²SCAN+rVV10 single point, 5 runs (spin-polarised): from 11 s (20 atoms, 32 k-points, light settings) to 25 s (10 atoms, 50 k-points, light settings) on 16 vCPUs (Intel Xeon), summing to 93 s.", "Our DFT code, r²SCAN+rVV10 relaxation, 4 runs (spin-polarised): from 34 s (10 atoms, 324 k-points, 4 steps) to 1.7 min (20 atoms, 32 k-points, 6 steps) on 16 vCPUs (Intel Xeon), summing to 4.0 min.", "Our DFT code, r²SCAN+rVV10 single point with band energies, 4 runs (10 atoms, spin-polarised): from 13 s (50 k-points, bands at 13 k-points) to 27 s (324 k-points, bands at 48 k-points) on 16 vCPUs (Intel Xeon), summing to 81 s.", "Our DFT code, r²SCAN+rVV10+SOC single point with band energies (10 atoms, 50 k-points, bands at 13 k-points): 72 s on 16 vCPUs (Intel Xeon).", "Together these used 2.6 vCPU-hours."]}}